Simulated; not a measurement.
{"formula": "Fe3Si", "space_group": "Fm-3m", "property": "sound speeds, the Debye temperature, and rough estimates of the thermal conductivity", "method": {"name": "Christoffel's equation for sound, starting from the crystal as relaxed in revTPSS", "program": "VASP 6.6.1", "run_in": "revTPSS", "by_quantity": ["Debye temperature, longitudinal speed of sound, transverse speed of sound: revTPSS, from the elastic constants"], "in_general": "The elastic constants, from strained cells in the ground state's own method, give the speeds and the Debye temperature. Cahill's model gives the conductivity of a glass, and Slack's formula a rough one for the crystal, with no scattering calculated and the anharmonicity guessed from Poisson's ratio. In our test on 51 measured crystals, with r²SCAN's elastic constants, Slack's was typically off by a factor of 2.6, either way. The ground state's own program gives the stresses. Our own scripts fit the elastic constants to them, and apply the published formulas."}, "caution": "Some of these results are doubtful; see the notes after them.", "structure": {"cell": {"a": 5.53}, "sites": [["Fe", "4a", 0, 0, 0], ["Fe", "8c", 0.25, 0.25, 0.25], ["Si", "4b", 0.5, 0.5, 0.5]], "relaxed_in": "revTPSS", "starting_structure": "a measured one from the Crystallography Open Database"}, "values": {"longitudinal_sound_speed_of_a_polycrystal_in_km/s": 7.18, "shear_sound_speed_of_a_polycrystal_in_km/s": 3.91, "Debye_mean_of_the_sound_speeds_in_km/s": 4.28, "highest_sound_speed_in_any_direction_in_km/s": 7.85, "lowest_sound_speed_in_any_direction_in_km/s": 2.89, "acoustic_impedance_of_a_polycrystal_in_MRayl": 55.2, "Debye_temperature_from_the_elastic_constants_in_K": 581, "least_lattice_thermal_conductivity_at_300_K_by_Cahill's_model_in_W/(m_K)": 1.36, "lattice_thermal_conductivity_at_300_K_by_Slack's_formula_in_W/(m_K)": null}, "notes_on_the_results": {"notes": ["Sound, from the elastic constants by VASP's revTPSS: in a polycrystal 7.18 km/s lengthwise and 3.91 in shear, from a bulk modulus of 240 GPa, a shear modulus of 117 GPa and a density of 7.68 g/cm³. Its acoustic impedance is 55.2 MRayl.", "The three waves' speeds in km/s are 6.51, 4.78 and 4.78 along a. Over all directions they range from 2.89 to 7.85.", "Debye temperature: 581 K, from a mean speed of 4.28 km/s, which is over the single crystal's directions and weights the slowest waves most.", "Cahill's model gives 1.36 W/(m K) at 300 K for the conductivity that its lattice would have as a glass, which is roughly the least that it could have.", "In revTPSS it is a metal, whose electrons carry and scatter heat, so Slack's estimate is left out.", "The constants are rough, as the moments change abruptly under strain."], "on_the_method": {"caveats": ["The constants are rough, as the moments change abruptly under strain."]}}, "run_times": {"this_calculation": ["The learned potential PET-OMat, finite-difference Hessian to precondition DFT's relaxation, 3 runs (4 atoms): 1 to 10 s each on 4 vCPUs (AMD EPYC), summing to 21 s.", "VASP, revTPSS relaxation in a fixed cell for the elastic constants, 2 runs (4 atoms, 19×19×19 k-mesh, spin-polarised, 3 steps): 31 min to 4.8 h each on 32 vCPUs (AMD EPYC).", "VASP, revTPSS relaxation in a fixed cell for the elastic constants (4 atoms, 19×19×19 k-mesh, spin-polarised, 1 step): 7.8 min on 16 vCPUs (AMD EPYC).", "Together these used 172 vCPU-hours."]}}